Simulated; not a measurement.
{"material": "amorphous SiO₂/largely crystalline HfO₂ with an oxide layer of 75% Li and 25% Th", "family": "dipole layers between amorphous silica and largely crystalline hafnia", "design": {"dopant": "Th", "codopant": "Li", "share": 75}, "added_cations_1e14_per_cm2": {"Li": 5.44, "Th": 1.81}, "method": "Learned potentials made this structure. NEP89 quenched the two films, and PET-MAD relaxed them, and then, with every mass set to 25 u, melted the middle of the stack at 5000 K, held it at 3200 K for 4.5 ps, cooled it to 1400 K in 9 ps and then to 100 K, and relaxed it. r²SCAN in our DFT code at 500 eV (PAW, Γ point, dipole correction) then relaxed it for up to 12 steps, towards 0.12 eV/Å. Atoms tagged 0 stayed where the potentials put them, and those tagged 2 moved as one body. The undoped stacks' and crystalline oxides' values were calculated beforehand in our DFT code, with the same PAW files. A threshold shift is the vacuum step of a blank, which is the same stack with a layer of HfO₂, less this stack's.", "check_against_measurements": {"summary": "This method missed its check against measured shifts twice. At first, against the stack with no layer, only three of La, Al, Y, Mg and Sc had the right sign, where four were asked. The blank was brought in after that, and Ti, Ta, Sr and three lanthanides were tried, the last with Y standing in for them in the melt. Differences between layers were then 0.32 V off (root mean square), where 0.25 was allowed and predicting no change gives 0.44. Against the blank, ten of the 11 shifts were too negative, and two of the three measured as positive weren't reproduced. The most negative shift was about twice the largest reported for it, and for the four new elements with negative measured shifts, differences were no better than predicting none. So the check supports a large change's direction, and not its size. Most measured doses are unknown, and two values are inferred from abstracts. The other elements, and the gap, thickness and energy, are unchecked.", "properties": {"threshold shift": {"bar": "missed, with differences between layers 0.32 V off, where 0.25 was allowed and predicting no change gives 0.44, and two of three measured positive shifts not reproduced", "least_change_taken_as_resolved": "0.75 V"}}}, "limits": "There is no silicon channel, gate metal or fixed charge, and the layer was put at the interface by hand. The potentials have no explicit long-range electrostatics. PET-MAD's energies favour large dipoles more than r²SCAN's do, so it probably exaggerates differences between layers. The slab's free faces can set its gap. The melt's height is fixed by an assumed volume for each oxide, which the added thickness mostly repeats.", "zero_of_the_shifts": "The blank only adds HfO₂ to HfO₂, which should shift nothing, yet its vacuum step lies 0.26 ± 0.05 V from that of the stack with no layer, for an unknown cause. So the zero of these shifts is unsure by about that much, and those from the blank were mostly more negative than the measured ones.", "cells": 128, "threshold_shift_V": {"mean": -0.895, "standard_error": 0.072}, "added_thickness_angstrom": {"mean": 1.465, "standard_error": 0.022}, "slab_gap_r2SCAN_plus_HSE06_opening_eV": {"mean": 5.052, "standard_error": 0.045}, "energy_per_cation_from_crystalline_oxide_eV": {"mean": -0.398, "standard_error": 0.032}, "single_cells_shifts_V": [-0.59, -1.16, -0.06, -0.85, -1.01, -0.61, -0.73, -0.68, -1.27, -1.31, -0.55, -1.63, -0.97, -1.04, -1.17, -0.32, -2.31, -1.91, -0.27, -1.17, -0.94, -1.63, -1.61, -0.18, -0.58, -0.86, -1.06, -1.65, -0.39, -0.03, -0.13, -0.75, -1.09, 0.88, -1.31, -2.47, 0.07, -2.95, -0.86, 0.16, -0.41, -0.03, -1.05, -1.84, -0.47, -0.32, 0.44, 0.79, 0.86, -0.76, -0.07, -1.55, 0.29, -0.65, -0.34, 0.33, -1.31, -0.77, -0.68, -1.96, -1.64, -0.43, -0.93, -3.07, -1.14, -1.67, -1.37, -1.71, -1.77, -1.2, -1.68, -0.72, 0.46, 0.16, -0.35, -0.59, -2.12, -0.77, -2.4, -1.84, -0.99, -1.88, -0.02, -2.36, -0.21, -0.13, -1.4, 0.1, -2.08, -1.06, -0.82, -1.25, -1.34, -1.05, -2.18, -0.21, -1.04, -1.93, -0.35, -1.93, -0.97, -0.93, -0.21, -1.49, -0.13, -0.97, -0.75, -2.88, -1.01, -0.91, -0.73, -0.77, -1.25, -0.6, -0.16, -0.09, -1.62, -0.87, -1.19, -0.86, -1.59, -0.52, -0.28, -0.87, -0.63, 0.35, 1.63, -0.9], "report": "Means over 128 cells, each ± its standard error. Learned potentials melted, quenched and relaxed them, and r²SCAN relaxed their middles further.\nThreshold shift from the blank: −0.90 ± 0.07 V. Single cells scatter by 0.81 V, with quartiles of −1.35, −0.87 and −0.35 V.\nThat is a dipole of −0.33 ± 0.03 D for each added cation, counted positive where the hafnia's side is positive.\nFrom the stack with no layer, the shift would be −0.63 ± 0.08 V. The check against measurements didn't settle which zero is better.\nFormal ionic charges on the same atoms, with no electronic screening, would give −1.47 ± 0.24 V from the blank.\nIn 4 of the cells, HSE06 at fixed atoms moves the shift by −0.00 ± 0.01 V. That isn't included.\nNo measured shift was compared for Li.\nNo measured shift was compared for Th.\nLi: effective coordination number 3.1, with Li–O bonds of 1.96 Å. Of its oxygens, 59% also bind Si and 57% Hf. Its depths have a standard deviation of 2.7 Å.\nTh: effective coordination number 5.5, with Th–O bonds of 2.33 Å. Of its oxygens, 48% also bind Si and 61% Hf. Its depths have a standard deviation of 1.3 Å.\nAgainst the stack with no layer, Si–O–Si bridges change by −2.5 ± 0.2 a cell, and oxygens on just one Si by +5.2 ± 0.4. Against the blank, whose HfO₂ itself opens about two bridges, they change by −0.5 ± 0.2 and +1.1 ± 0.3.\nThickness added to the stack with no layer: +1.47 ± 0.02 Å. The melt was held 1.50 Å taller, by an assumed 20.7 Å³ for each added cation with its oxygen, so this thickness mostly repeats an input.\nGap of the whole slab: 5.05 ± 0.05 eV, against 5.09 in the blank. It is r²SCAN's mean of 4.00 eV, plus the 1.05 eV that HSE06 adds in 4 of the cells.\nIn r²SCAN the highest filled state lies 94% on O, with 40% in the two unmelted outer layers. In r²SCAN the lowest empty state lies 49% on O, 34% on Hf, 9% on Si, with 60% in the two unmelted outer layers. A state's shares are as our DFT code divides it among the atoms, and another division would give other shares.\nEnergy to take in a cation from Li₂O (space group 225, relaxed in r²SCAN in VASP) and ThO₂ (space group 225, relaxed in r²SCAN in VASP): −0.40 ± 0.03 eV. It includes what the fast quench leaves in the glass.\nr²SCAN's root mean square force on the melted atoms was 0.22 eV/Å before it relaxed them. The largest force left in a cell has a median of 0.10 eV/Å, and is at most 1.44.", "run_times": ["melt and quench of 2 cells with the learned potential PET-MAD, 64 runs (159 atoms): 2,558 to 6,768 s each on 4 vCPUs (AMD EPYC, Intel Xeon).", "r²SCAN relaxation in our DFT code, 128 runs (159 atoms): 116 to 1,027 s each on 16 vCPUs (AMD EPYC, Intel Xeon).", "HSE06 single point in our DFT code, 4 runs (159 atoms): 545 to 753 s each on 16 vCPUs (Intel Xeon)."]}